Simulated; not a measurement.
{"formula": "Y2MnPt3Ge4", "space_group": "P-4m2", "property": "relaxed structure and formation energy", "method": {"name": "r²SCAN", "program": "our DFT code", "known_error": "On magnetic metals in our tests, it missed measured formation enthalpies by 0.08 eV per atom and volumes by 2% on average. Its competing phases and elements may have used any of our builds. Put on one zero, their energies agreed within 0.13 meV per atom in nine of ten, but about one magnetic run in fifty ended in another state."}, "notes": ["A learned potential took the relaxation's first steps, and DFT finished it. No distortion of lower symmetry was looked for, except any that an order of spins or orbitals brings, so the crystal may be unstable against one.", "The values with spin–orbit coupling rest on a further run, with no atom moved and the spins started along c. All the others leave it out. In our tests on six compounds, our DFT code and VASP differed by 0.01 eV per atom on average in the coupling's effect on the formation energy.", "The hull is built from a list of measured and predicted phases of these elements, in the same method. Most of those were relaxed by a learned potential and then loosely by DFT, which in a few left the potential's cell as it was.", "In our tests the cohesive energies of 22 transition metals missed by 0.4 eV per atom on average, and a compound carries its elements' errors in proportion.", "The states at the Fermi level are averaged over about 0.1 eV.", "A label such as Pt1 counts that element's sites, in the structure's order.", "The formation energy is relative to hcp Y (ferromagnetic in r²SCAN, unlike the real metal; the moments lower that metal by about 40 meV per Y atom), antiferromagnetic δ-Mn (lower in r²SCAN than its usual form), fcc Pt and diamond Ge.", "Our list of phases has no other structure of this formula, so none was compared.", "r²SCAN can give a metal moments that are too large, or that the real one lacks, and can choose the wrong order."], "caution": "Some of these results are doubtful; see the notes after them.", "values": {"formation_energy_eV_per_atom": -0.893, "energy_above_hull_meV_per_atom": 8, "cohesive_energy_eV_per_atom": 5.3, "band_gap_eV": 0.0, "states_at_fermi_level_per_eV_per_atom": 0.28, "unenhanced_sommerfeld_coefficient_mJ_per_K2_per_mol_of_atoms": 0.66, "density_g_per_cm3": 10.07, "volume_Å3_per_atom": 18.28, "magnetic_order": "antiferromagnetic", "kind_of_order_is_decided_in_this_method": true, "net_moment_μB_per_formula_unit": 0.0, "formation_energy_with_spin_orbit_eV_per_atom": -0.882, "band_gap_with_spin_orbit_eV": 0.0, "states_at_fermi_level_with_spin_orbit_per_eV_per_atom": 0.3, "dimensions_of_bonding": 3, "is_polar": false, "nearest_neighbours_Å": {"Pt–Ge": 2.44, "Mn–Ge": 2.56, "Y–Ge": 3.09}, "neighbours": {"Y": "8 Ge (4 at 3.09 and 4 at 3.48 Å), 6 Pt (4 at 3.17 and 2 at 3.36 Å) and 2 Mn at 3.36 Å", "Mn": "4 Ge at 2.56 Å, 4 Pt at 2.88 Å and 4 Y at 3.36 Å", "Pt1": "4 Ge at 2.56 Å, 4 Mn at 2.88 Å and 4 Y at 3.36 Å", "Pt2": "5 Ge (1 at 2.44 and 4 at 2.53 Å) and 4 Y at 3.17 Å", "Ge1 and Ge2": "4 Pt at 2.53 Å, 4 Ge at 2.88 Å and 4 Y at 3.48 Å [distorted cuboctahedron]", "Ge3": "3 Pt (1 at 2.44 and 2 at 2.56 Å), 2 Mn at 2.56 Å and 4 Y at 3.09 Å"}, "lowest_mixture_of_other_formulas": [{"formula": "YPtGe2", "space_group": "Immm", "share_of_atoms": 0.8, "formation_energy_eV_per_atom": -0.937, "structure_is_from": "the Materials Project"}, {"formula": "MnPt", "space_group": "P4/mmm", "share_of_atoms": 0.2, "formation_energy_eV_per_atom": -0.76, "structure_is_from": "the Materials Project"}], "energy_above_that_mixture_meV_per_atom": 8}, "structure": {"cell": {"a": 4.077, "c": 10.997}, "sites": [["Y", "2g", 0, 0.5, 0.2432], ["Mn", "1a", 0, 0, 0], ["Pt", "1b", 0.5, 0.5, 0], ["Pt", "2g", 0, 0.5, 0.6368], ["Ge", "1c", 0.5, 0.5, 0.5], ["Ge", "1d", 0, 0, 0.5], ["Ge", "2g", 0, 0.5, 0.8589]], "relaxed_in": "r²SCAN", "before_relaxation": {"source": "a calculated one from the Alexandria database", "space_group": "P-4m2", "cell": {"a": 4.134, "c": 10.884}, "sites": [["Y", "2g", 0, 0.5, 0.2425], ["Mn", "1a", 0, 0, 0], ["Pt", "1b", 0.5, 0.5, 0], ["Pt", "2g", 0, 0.5, 0.6381], ["Ge", "1c", 0.5, 0.5, 0.5], ["Ge", "1d", 0, 0, 0.5], ["Ge", "2g", 0, 0.5, 0.8643]]}}, "notes_on_the_results": {"notes": ["In its magnetic order, a distortion shifts atoms by up to 0.01 Å, which is averaged out in the structure that is given.", "Its electrons could fill whole bands, but these overlap the next by at least 1.48 eV."]}, "run_times": {"relaxation_and_ground_state": ["The learned potential PET-OMat, first guess at the structure, which DFT may not use (10 atoms): 11 s on 4 vCPUs (AMD EPYC).", "Our DFT code, r²SCAN single point, 3 runs (10 atoms, spin-polarised): from 16 s (64 k-points) to 31 s (392 k-points, light settings) on 4 vCPUs (AMD EPYC), summing to 74 s.", "Our DFT code, r²SCAN single point, 10 runs (spin-polarised): from 16 s (20 atoms, 128 k-points, light settings) to 2.6 min (40 atoms, 144 k-points) on 16 vCPUs (AMD EPYC), summing to 7.5 min.", "Our DFT code, r²SCAN relaxation, 4 runs (spin-polarised): from 22 s (10 atoms, 200 k-points, 6 steps) to 3.0 min (40 atoms, 50 k-points, 6 steps) on 16 vCPUs (AMD EPYC), summing to 5.0 min.", "Our DFT code, r²SCAN single point with band energies (20 atoms, 288 k-points, bands at 132 k-points, spin-polarised): 1.7 min on 16 vCPUs (AMD EPYC).", "Our DFT code, r²SCAN single point with density of states (20 atoms, 60 k-points, 480-point k-mesh for the density of states, spin-polarised): 55 s on 16 vCPUs (AMD EPYC).", "Our DFT code, r²SCAN+SOC single point with density of states (20 atoms, 60 k-points, 480-point k-mesh for the density of states): 2.0 min on 16 vCPUs (AMD EPYC).", "Together these used 4.7 vCPU-hours."]}}